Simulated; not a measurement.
{"formula": "Ba3Pd7Sn2", "space_group": "R-3m", "property": "Bader charges", "method": {"name": "r²SCAN, with Bader's analysis of the density", "program": "our DFT code", "known_error": "In our tests on over 100 crystals, our DFT code's and VASP's mean charges of an element differed by 0.01 e in the median, and by about 0.3 e at most, in perchlorates, where our DFT code's match a calculation with all the electrons."}, "notes": ["A Bader charge is not an oxidation state: in a salt it's usually smaller, and in an alloy it also counts how the atoms share the space.", "Our own script averages the atoms' charges, and gives any maximum of the density on a bond between two like atoms of a non-metal or metalloid to those atoms.", "Electrons between the atoms, as in an electride, count as an atom's unless the density has a maximum there.", "The values leave out spin–orbit coupling."], "structure": {"cell": {"a": 5.924, "c": 26.246}, "sites": [["Ba", "3a", 0, 0, 0], ["Ba", "6c", 0, 0, 0.1404], ["Pd", "3b", 0, 0, 0.5], ["Pd", "18h", 0.1632, 0.8368, 0.4129], ["Sn", "6c", 0, 0, 0.3309]], "relaxed_in": "r²SCAN", "starting_structure": "a calculated one from the Alexandria database"}, "values": {"mean_charges_e": {"Ba": 1.21, "Pd": -0.63, "Sn": 0.38}, "mean_basin_volumes_Å3": {"Ba": 25.0, "Pd": 21.8, "Sn": 19.2}}, "ground_state": {"method": "r²SCAN", "program": "our DFT code", "energy_above_hull_meV_per_atom": 72, "magnetic_order": "none"}, "run_times": {"this_property": ["Our DFT code, r²SCAN single point with Bader charges (12 atoms, 392 k-points): 35 s on 4 vCPUs (AMD EPYC)."]}}